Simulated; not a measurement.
{"formula": "Tl2MnCr2Te6", "space_group": "C2/m", "property": "band gap", "method": {"name": "HSE06, without phonons or spin–orbit coupling", "program": "dft", "known_error": "In our tests HSE06 left no gap in two magnets that are measured to have one of about 1 eV or more."}, "notes": ["The calculation keeps the crystal's symmetry, so it could miss a gap that needs orbitals or charges to order, or atoms to pair.", "The remaining notes are on the crystal's structure and ground state.", "r²SCAN+rVV10 can give a metal moments that are too large, or that the real one lacks, and can choose the wrong order."], "values": {"band_gap_eV": 0.0}, "structure": {"cell": {"a": 6.955, "b": 12.098, "c": 8.058, "beta": 107.11}, "sites": [["Tl", "4g", 0, 0.1676, 0], ["Mn", "2c", 0, 0, 0.5], ["Cr", "4h", 0, 0.3293, 0.5], ["Te", "4i", 0.2709, 0, 0.3113], ["Te", "8j", 0.2352, 0.1667, 0.694]], "relaxed_in": "r²SCAN+rVV10", "starting_structure": "a calculated one from the Alexandria database"}, "ground_state": {"method": "r²SCAN+rVV10", "program": "dft", "energy_above_hull_meV_per_atom": 22, "band_gap_eV": 0.0, "band_gap_with_spin_orbit_eV": 0.0, "magnetic_order": "ferromagnetic"}, "notes_on_the_results": {"notes": ["Neither spin has a gap at the Fermi level in HSE06."]}, "run_times": {"this_property": ["HSE06 single point with band energies (11 atoms, 48 k-points, bands at 9 k-points, spin-polarised): 2.1 min on 16 vCPUs (Intel Xeon).", "HSE06 single point with band energies (11 atoms, 48 k-points, bands at 9 k-points, spin-polarised): 79 s on 32 vCPUs (Intel Xeon).", "PBEsol+U single point, 6 runs (11 atoms, 12 k-points, spin-polarised): 5 to 19 s each on 4 vCPUs, summing to 62 s.", "PBEsol+U search for the lowest filling of the orbitals (11 atoms, 12 k-points, spin-polarised, light settings): 2.6 min on 4 vCPUs (Intel Xeon).", "Together these used 91 vCPU-minutes."]}}